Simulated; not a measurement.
{"material": "amorphous Hf₅₈La₄₂ oxide", "family": "amorphous high-κ oxides", "design": {"base": "La", "second": "Hf", "second_percent": 58, "third": null, "third_percent": 0, "fourth": null, "fourth_percent": 0, "nitrogen": 0}, "nominal_atomic_percent": {"Hf": 20.79, "La": 15.05, "O": 64.16}, "method": "The learned potential PET-MAD-S 1.6 cooled 6 melts of about 101 atoms (starting temperature 4400 to 4500 K) at 98 to 99 K/ps, with its pressure corrected to DFT's, to 45% of their starting temperature, and then to 300 K in a few ps. r²SCAN+rVV10 then relaxed each glass's atoms and volume at 0 K. Springs kept the hot anions from pairing. So fast a quench leaves more disorder than a real glass has, and the composition may really crystallise or unmix. VASP then calculated the cells in r²SCAN+rVV10 at one k-point, without spin. A cell counts as relaxed if no force is over 0.15 eV/Å. A learned potential proposes how the ions follow a strain or a field, and directions in which it slides are pinned. That can leave one cell's modulus a fifth too high. The moduli are Voigt's averages, an upper bound. Neighbours are counted within 1.32 times the cation's usual distance to its three nearest anions, and their means are over the cations. The mean bond length averages each kind of bond's median. The formation energy is from the elements' crystals and molecules, whose runs had their own cutoff and k-meshes, with no correction. The electrons' responses are plain r²SCAN's. The spectrum is of independent electrons on a finer mesh, with the empty bands raised by HSE06's shift. Tauc's line is fitted where α is 30,000 to 200,000 per cm, and no gap is given where it ends well below the cells' lowest transitions. The index is at 633 nm, from ε∞ in a finite field, with that spectrum's dispersion.", "check_against_measurements": {"summary": "Against measurements on dense films and bulk glasses of oxides and oxynitrides, this method's mean error, and its root-mean-square error in a change, were: density 1% low and 5% (45 cases); Young's modulus 18% low and 21% (29 cases); index 1% high and 3% (34 cases); dielectric constant κ 3% low and 37% (76 cases); Tauc gap 13% low and 23% (31 cases, and 1 with no value). Over amorphous materials of all sorts, they were 1% high and 2% for 50 bond lengths, and 1% high and 13% for 53 coordination numbers. No formation energy or thermal conductivity was compared.", "properties": {"density": {"bar": "met", "least_change_taken_as_resolved": "12%"}, "Young's modulus": {"bar": "missed, with an error in a change of 21% (23% among films), against a bar of 11% and 64% for predicting no change", "least_change_taken_as_resolved": "26%"}, "refractive index": {"bar": "missed, with an error in a change of 4.1% among films, against a bar of 3.5% and 19% for predicting no change", "least_change_taken_as_resolved": "7%"}, "dielectric constant κ": {"bar": "missed, with an error in a change of 37% (45% among films), against a bar of 15% and 90% for predicting no change", "least_change_taken_as_resolved": "57%"}, "Tauc gap": {"bar": "missed, with an error in a change of 23%, against a bar of 9% and 39% for predicting no change", "least_change_taken_as_resolved": "26%"}, "mean bond length": {"bar": "missed, with an error in a change of 2.7% among films, against a bar of 2% and 22% for predicting no change", "least_change_taken_as_resolved": "4%"}, "mean coordination number": {"bar": "missed, with an error in a change of 13% (15% among films), against a bar of 10% and 69% for predicting no change", "least_change_taken_as_resolved": "17%"}}}, "known_limit": "In the comparison with measurements, five of nine films with much La or Zr had a calculated κ of 1.6 to 1.8 times the measured one, though two of LaLuO₃ had a third too little. So a rise in κ that comes from adding either may not be real.", "density_g_per_cm3": {"mean": 8.027, "standard_error": 0.038, "cells": 6}, "youngs_modulus_gpa": {"mean": 108.536, "standard_error": 5.462, "cells": 6}, "refractive_index": {"mean": 2.074, "standard_error": 0.006, "cells": 4}, "static_dielectric_constant": {"mean": 22.718, "standard_error": 1.097, "cells": 4}, "tauc_gap_ev": {"mean": 5.322, "standard_error": 0.103, "cells": 4}, "mean_coordination": {"mean": 6.628, "standard_error": 0.046, "cells": 6}, "mean_bond_length_angstrom": {"mean": 2.285, "standard_error": 0.006, "cells": 6}, "formation_energy_ev_per_atom": {"mean": -3.764, "standard_error": 0.007, "cells": 6}, "reuss_lower_bound_on_youngs_modulus_gpa": 95.673, "neighbours": {"Hf": {"O": {"number": 6.103, "median_distance_angstrom": 2.089}}, "La": {"O": {"number": 7.348, "median_distance_angstrom": 2.508}}, "O": {"Hf": {"number": 1.972, "median_distance_angstrom": 2.089}, "La": {"number": 1.733, "median_distance_angstrom": 2.508}}}, "spectrum": {"note": "Near and below the gap it includes the defect states that so fast a quench leaves.", "photon_energy_ev": [4.3, 4.8, 5.3, 5.8, 6.3, 6.8, 7.3, 7.8, 8.3], "epsilon_2": [0.0, 0.0, 0.052, 0.321, 1.151, 2.722, 4.224, 4.809, 4.938]}, "notes_on_the_results": {"remarks": ["HSE06's highest filled and lowest empty levels at Γ, which may be a defect's, lie 5.25, 4.98, 4.93, 4.99 eV apart in the cells. It puts the six levels on each side of the gap 1.11 eV further apart, on average, than r²SCAN does.", "Tauc's line is fitted to the cells' mean r²SCAN spectrum of independent electrons, raised by that much, where α is 30,000 to 200,000 cm⁻¹. α first reaches 10,000 cm⁻¹ at 5.45 eV and 100,000 cm⁻¹ at 6.15 eV.", "The cells' own indices are 2.083, 2.074, 2.081, 2.059, and those cells' mean density is 8.037 g/cm³."]}, "run_times": ["melt and quench on the learned potential PET-MAD-S 1.6 (with VASP's single points, to correct its pressure), 6 runs (98 to 103 atoms): 3,716 to 6,586 s each on 4 vCPUs (AMD EPYC, Intel Xeon).", "r²SCAN+rVV10 relaxation in VASP, 6 runs (98 to 103 atoms): 702 to 4,659 s each on 16 vCPUs (AMD EPYC, Intel Xeon).", "r²SCAN response to a field in VASP, 4 runs (98 to 103 atoms): 1,738 to 3,389 s each on 16 vCPUs (AMD EPYC, Intel Xeon).", "r²SCAN+rVV10 force constants in VASP, 4 runs (98 to 103 atoms): 907 to 2,552 s each on 16 vCPUs (AMD EPYC).", "r²SCAN+rVV10 elastic constants in VASP, 6 runs (98 to 103 atoms): 1,480 to 4,938 s each on 16 vCPUs (AMD EPYC, Intel Xeon).", "HSE06 levels in VASP, 4 runs (98 to 103 atoms): 371 to 561 s each on 16 vCPUs (AMD EPYC, Intel Xeon).", "r²SCAN optical spectrum in VASP, 4 runs (98 to 103 atoms): 807 to 1,834 s each on 16 vCPUs (AMD EPYC)."]}